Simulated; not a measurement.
{"formula": "MnGa2O4", "space_group": "Fd-3m", "property": "thermal expansion", "method": {"name": "the quasi-harmonic approximation to first order (Grüneisen's relation), by finite displacements in r²SCAN+U", "program": "The DFT code for the forces and stresses, with our own scripts for the phonons and their sums", "known_error": "In our test of r²SCAN on 31 insulators without moments, mostly simple and all bonded in three dimensions, the mean coefficient near 300 K was typically 9% from the measured one, and nine in ten were within 20%."}, "notes": ["The phonons are frozen waves at one special wavevector, in a supercell of 28 atoms, with the crystal pulled and pushed by up to 0.8%.", "The modes and the stiffness are kept as at 0 K, so above 300 K a real crystal's coefficient usually rises further than these do.", "The full quasi-harmonic approximation, which lets the crystal soften as it swells and here, as a simplification, takes each frequency as a straight line in the strain, tends to overshoot in insulators.", "The middle third of the modes may mix unlike ones, so its mean frequency may be that of none of them.", "In our test, a finer set of wavevectors typically moved the Grüneisen parameter of a group of modes by under 0.1, but by up to 0.4, and its mean frequency by up to 6%.", "The listed modes are at the volume of 0 K, and their Grüneisen parameters are for pressure from all sides. A single mode's is less sure than a group's, above all at a low frequency.", "Left out are defects, melting and other changes of phase, and any anharmonicity beyond the modes' shift with strain.", "The spins are held in their order of 0 K at every temperature, so the change of volume as that order is lost, as in Invar, is left out too, as is their heat capacity.", "A mean coefficient is over the directions, and at one temperature unless a range is named. The bulk moduli are Reuss's bound. Those at 0 and 300 K are the static lattice's at those temperatures' volumes, so they have only the softening that comes from swelling. The modes are grouped by frequency, and their Grüneisen parameters are weighted by heat capacity. Those, the thermal pressures and any compliances are at the volume of 0 K with zero-point motion, and the mean coefficient is the thermal pressure over three times the modulus there.", "The remaining notes are on the crystal's structure and ground state.", "In our tests on oxides of divalent Mn or Ni, the gap in r²SCAN with a U was mostly too narrow, by up to 1.8 eV.", "r²SCAN+U can choose the wrong magnetic order, or give one to a crystal that really has none."], "values": {"mean_linear_expansion_at_300_K_1e-6_per_K": 6.7, "mean_linear_expansion_by_temperature_1e-6_per_K": {"100 K": 1.7, "200 K": 4.9, "300 K": 6.7, "400 K": 7.5, "500 K": 8.0, "700 K": 8.5, "1000 K": 8.7, "1300 K": 8.8}, "mean_linear_expansion_from_300_to_1000_K_1e-6_per_K": 8.2, "fully_quasi_harmonic_expansion_at_300_K_1e-6_per_K": 6.8, "mean_gruneisen_parameter_at_300_K": 1.24, "mean_frequency_by_third_of_the_modes_cm-1": {"lowest": 177, "middle": 348, "highest": 561}, "gruneisen_parameter_by_third_of_the_modes": {"lowest": 0.8, "middle": 1.7, "highest": 1.4}, "part_of_mean_expansion_by_third_of_the_modes_1e-6_per_K": {"lowest": 1.7, "middle": 3.1, "highest": 1.8}, "thermal_pressure_at_300_K_MPa_per_K": 3.6, "zero_point_swelling_percent_of_volume": 0.76, "volume_at_300_K_Å3_per_atom": 10.9, "density_at_300_K_g_per_cm3": 5.62, "static_bulk_modulus_GPa": 187, "bulk_modulus_at_0_K_GPa": 181, "bulk_modulus_at_300_K_GPa": 179, "heat_capacity_at_constant_pressure_at_300_K_J_per_K_mol_atoms": 19.3, "specific_heat_at_300_K_J_per_g_K": 0.522, "calculated_wavevectors": [{"at": "X", "modes_as_cm-1_and_gruneisen_parameter": [[112, -0.7], [112, -0.7], [124, -0.2], [124, -0.2], [178, 1.36], [178, 1.36], [183, 1.21], [183, 1.21], [185, 1.24], [185, 1.24], [217, 1.68], [217, 1.68], [238, 1.01], [238, 1.01], [274, 1.45], [274, 1.45], [307, 1.93], [307, 1.93], [312, 1.18], [312, 1.18], [341, 2.1], [341, 2.1], [359, 1.69], [359, 1.69], [385, 1.97], [385, 1.97], [454, 1.36], [454, 1.36], [476, 1.28], [476, 1.28], [509, 1.47], [509, 1.47], [532, 1.09], [532, 1.09], [544, 1.73], [544, 1.73], [564, 1.36], [564, 1.36], [615, 1.38], [615, 1.38], [688, 1.31], [688, 1.31]]}]}, "structure": {"origin_choice": 2, "cell": {"a": 8.454}, "sites": [["Mn", "8a", 0.125, 0.125, 0.125], ["Ga", "16d", 0.5, 0.5, 0.5], ["O", "32e", 0.2642, 0.2642, 0.2642]], "relaxed_in": "r²SCAN+U (U = 1.7 eV on Mn)", "starting_structure": "a calculated one from the Open Quantum Materials Database"}, "ground_state": {"method": "r²SCAN+U", "program": "dft", "energy_above_hull_meV_per_atom": 0, "magnetic_order": "antiferromagnetic"}, "notes_on_the_results": {"notes": ["The wavevectors were chosen by the learned potential PET-OMat, which gives 6.9 × 10⁻⁶/K for the mean coefficient at 300 K, on a structure that the potential relaxed and DFT didn't. In our tests such a set typically missed a denser one's mean coefficient by 1%, and one time in ten by 4%.", "Modes with a negative Grüneisen parameter cancel 4% of what the rest adds to the mean coefficient.", "In DFT the crystal has no imaginary mode at the wavevectors that were calculated for these numbers, near the volume that zero-point motion gives it. It is stable throughout the zone in the learned potential PET-OMat, on a structure that the potential relaxed and DFT didn't.", "A separate calculation of its harmonic spectrum, by frozen waves, found no imaginary mode at its own wavevectors."]}, "run_times": {"this_property": ["The learned potential PET-OMat, relaxation, and quasi-harmonic phonons in supercells (14-atom unit cell): 69 s on 4 vCPUs (Intel Xeon).", "r²SCAN+U single point (14 atoms, 6×6×6 k-mesh, spin-polarised): 21 s on 4 vCPUs (AMD EPYC).", "r²SCAN+U single point, 7 runs (14 atoms, 6×6×6 k-mesh, spin-polarised): 18 to 25 s each on 4 vCPUs (Intel Xeon), summing to 2.4 min.", "r²SCAN+U single point, 8 runs (28 atoms, 72 k-points, spin-polarised): 24 to 62 s each on 16 vCPUs, summing to 6.0 min.", "Together these used 1.9 vCPU-hours."]}}